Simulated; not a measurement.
{"formula": "ScCo4Ge2", "space_group": "P4_2/mnm", "property": "relaxed structure and formation energy", "method": {"name": "r²SCAN", "program": "dft", "known_error": "On magnetic metals in our tests, it missed measured formation enthalpies by 0.08 eV per atom and volumes by 2% on average. Its competing phases and elements may have used any of our builds. Put on one zero, their energies agreed within 0.13 meV per atom in nine of ten, but about one magnetic run in fifty ended in another state."}, "notes": ["A learned potential took the relaxation's first steps, and DFT finished it. No distortion of lower symmetry was looked for, except any that an order of spins or orbitals brings, so the crystal may be unstable against one.", "The hull is built from a list of measured and predicted phases of these elements, in the same method. Most of those were relaxed by a learned potential and then loosely by DFT, which in a few left the potential's cell as it was.", "In our tests the cohesive energies of 22 transition metals missed by 0.4 eV per atom on average, and a compound carries its elements' errors in proportion.", "The states at the Fermi level are averaged over about 0.1 eV.", "The formation energy is relative to hcp Sc (ferromagnetic in r²SCAN, unlike the real metal; the moments lower that metal by about 40 meV per Sc atom), ferromagnetic fcc Co (lower in r²SCAN than its usual form) and diamond Ge.", "Our list of phases has no other structure of this formula, so none was compared.", "r²SCAN puts the magnetic metals Cr, Fe and Co too low in energy beside many of their compounds, so one that has been made can seem unstable, most of all where that element is among its competing phases. In our tests, the formation energies of CoSb, Co₂P, Zr₂Co, HfCo₂, FeGe, FeSi and Cr₃Si lay about 0.1 to 0.2 eV per atom above measured ones, but those of Pt's alloys with Cr or Fe (CrPt₃, FePt, FePt₃ and Fe₃Pt) lay about as far below.", "r²SCAN can give a metal moments that are too large, or that the real one lacks, and can choose the wrong order."], "values": {"formation_energy_eV_per_atom": -0.292, "energy_above_hull_meV_per_atom": 49, "cohesive_energy_eV_per_atom": 4.68, "band_gap_eV": 0.0, "states_at_fermi_level_per_eV_per_atom": 0.65, "unenhanced_sommerfeld_coefficient_mJ_per_K2_per_mol_of_atoms": 1.54, "density_g_per_cm3": 7.56, "volume_Å3_per_atom": 13.37, "magnetic_order": "ferromagnetic", "kind_of_order_is_decided_in_this_method": true, "net_moment_μB_per_formula_unit": 6.21, "dimensions_of_bonding": 3, "is_polar": false, "nearest_neighbours_Å": {"Co–Ge": 2.37, "Sc–Ge": 2.82}, "neighbours": {"Sc": "6 Ge (2 at 2.82 and 4 at 2.85 Å) and 12 Co (4 at 2.95 and 8 at 3.22 Å)", "Co": "3 Ge (1 at 2.37 and 2 at 2.40 Å), 6 Co (1 at 2.41, 1 at 2.52 and 4 at 2.59 Å) and 3 Sc (1 at 2.95 and 2 at 3.22 Å) [1 more Ge at 3.08 Å]", "Ge": "6 Co (2 at 2.37 and 4 at 2.40 Å) and 3 Sc (1 at 2.82 and 2 at 2.85 Å)"}, "shortest_distances_of_other_pairs_Å": {"Sc–Sc": 3.91, "Ge–Ge": 3.91}, "lowest_mixture_of_other_formulas": [{"formula": "Sc4Co7Ge6", "space_group": "Im-3m", "share_of_atoms": 0.607, "formation_energy_eV_per_atom": -0.536, "structure_is_from": "the Materials Project"}, {"formula": "Co", "share_of_atoms": 0.25}, {"formula": "CoGe", "space_group": "Pnma", "share_of_atoms": 0.143, "formation_energy_eV_per_atom": -0.104, "structure_is_by_analogy": true}], "energy_above_that_mixture_meV_per_atom": 49}, "structure": {"cell": {"a": 6.918, "c": 3.911}, "sites": [["Sc", "2a", 0, 0, 0], ["Co", "8i", 0.1433, 0.5988, 0], ["Ge", "4f", 0.2879, 0.2879, 0]], "relaxed_in": "r²SCAN", "before_relaxation": {"source": "a calculated one from the Alexandria database", "space_group": "P4_2/mnm", "cell": {"a": 7.089, "c": 3.693}, "sites": [["Sc", "2a", 0, 0, 0], ["Co", "8i", 0.1479, 0.5835, 0], ["Ge", "4f", 0.2788, 0.2788, 0]]}}, "notes_on_the_results": {"notes": ["The relaxed crystal is itself among the listed phases, one from Alexandria."]}, "run_times": {"relaxation_and_ground_state": ["The learned potential PET-OMat, first guess at the structure, which DFT may not use (14 atoms): 15 s on 4 vCPUs (AMD EPYC).", "r²SCAN single point, 5 runs (14 atoms): from 15 s (48 k-points, spin-polarised) to 38 s (250 k-points, spin-polarised, light settings) on 4 vCPUs, summing to 2.0 min.", "r²SCAN single point, 21 runs (spin-polarised): from 9 s (14 atoms, 224 k-points, light settings) to 2.5 min (56 atoms, 5×5×5 k-mesh) on 16 vCPUs (AMD EPYC), summing to 14 min.", "r²SCAN relaxation, 9 runs: from 8 s (14 atoms, 216 k-points, 3 steps) to 3.0 min (56 atoms, 75 k-points, spin-polarised, 8 steps) on 16 vCPUs, summing to 8.2 min.", "r²SCAN single point with band energies (14 atoms, 450 k-points, bands at 138 k-points, spin-polarised): 27 s on 16 vCPUs (AMD EPYC).", "Together these used 6.3 vCPU-hours."]}}